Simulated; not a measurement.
{"formula": "K2Y2ZrS6", "space_group": "C2/m", "property": "effective masses", "method": {"name": "r²SCAN+rVV10 without spin–orbit coupling or phonons, as the bare bands' conductivity masses, averaged over each edge's carriers at 300 K", "program": "The DFT code and BoltzTraP2 26.3.1", "known_error": "In our tests against HSE06 with spin–orbit coupling, r²SCAN's mean masses were 8% off for the electrons of 12 semiconductors and 13% off for the holes of nine, which were mostly too light."}, "notes": ["A carrier's mass is the harmonic mean over directions.", "The distance to the next band is the least at one k-point, among the states within 0.1 eV of the edge.", "Coordinates of k are in the reciprocal axes of the conventional cell.", "The remaining notes are on the crystal's structure and ground state.", "The gap in r²SCAN+rVV10 is typically 20 to 30% too narrow, by our tests."], "values": {"electron_mass_mₑ": 0.79, "electron_masses_by_direction_mₑ": {"along b": 0.51, "at 2° from the normal to the bc plane": 0.82, "at 2° from c": 1.6}, "electron_density_of_states_mass_mₑ": 1.2, "effective_density_of_conduction_states_at_300_K_per_cm3": 3.3e+19, "conduction_bottom_at": "zone-boundary point k = (0, 1, 0)", "distance_to_the_next_conduction_band_eV": 0.29, "hole_mass_mₑ": 0.85, "hole_masses_by_direction_mₑ": {"along b": 0.56, "along a": 0.6, "normal to the ab plane": 14}, "hole_density_of_states_mass_mₑ": 1.8, "effective_density_of_valence_states_at_300_K_per_cm3": 6.1e+19, "valence_top_at": "Γ", "distance_to_the_next_valence_band_eV": 0.0}, "structure": {"cell": {"a": 6.783, "b": 11.664, "c": 7.738, "beta": 107.35}, "sites": [["K", "4g", 0, 0.17, 0], ["Y", "4h", 0, 0.3337, 0.5], ["Zr", "2c", 0, 0, 0.5], ["S", "4i", 0.2483, 0, 0.3029], ["S", "8j", 0.2263, 0.1589, 0.698]], "relaxed_in": "r²SCAN+rVV10", "starting_structure": "a calculated one from the Alexandria database"}, "ground_state": {"method": "r²SCAN+rVV10", "program": "dft", "energy_above_hull_meV_per_atom": 0, "magnetic_order": "none"}, "run_times": {"this_property": ["r²SCAN+rVV10 single point with band energies, 6 runs (11 atoms, 32 k-points): from 8 s (bands at 55 k-points) to 20 s (bands at 296 k-points) on 16 vCPUs, summing to 76 s.", "BoltzTraP2, band interpolation and Boltzmann transport (11 atoms, 6 bands, 669 irreducible k-points): 30 s on 4 vCPUs (AMD EPYC).", "Together these used 22 vCPU-minutes."]}}